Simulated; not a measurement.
{"formula": "ZrAg2", "space_group": "Cmcm", "property": "magnetic moments under pressure", "method": {"name": "r²SCAN, from cells of slightly less and more volume with the shape and atoms relaxed, at 0 K", "program": "dft", "known_error": "In our tests of r²SCAN on three strongly magnetic metals, the net moment's fall with pressure was within 12% of the measured one in two of them, but three times too small in YFe₂, and in 29 crystals whose d ln m/d ln V was 1 or more, another meta-GGA found no magnetic order in half, and typically differed by a factor of two in the rest."}, "notes": ["The remaining notes are on the crystal's structure and ground state.", "r²SCAN can give a metal moments that are too large, or that the real one lacks, and can choose the wrong order."], "caution": "The crystal's structure or ground state is in some doubt; see the notes after the results.", "structure": {"cell": {"a": 8.955, "b": 5.091, "c": 4.952}, "sites": [["Zr", "4c", 0, 0.2035, 0.25], ["Ag", "8g", 0.1716, 0.6925, 0.25]], "relaxed_in": "r²SCAN", "starting_structure": "a calculated one from the Alexandria database"}, "values": {"log_moment_slope_with_log_volume": 0.69, "hydrostatic_bulk_modulus_GPa": 117}, "ground_state": {"method": "r²SCAN", "program": "dft", "energy_above_hull_meV_per_atom": 27, "magnetic_order": "antiferromagnetic"}, "notes_on_the_results": {"notes": ["With 2% less and more volume (steps of 0.02 in ln V), and the shape and atoms relaxed, in the same magnetic order, the pressure changes by +2.46 and −2.23 GPa, which is a bulk modulus of 117 GPa. Each 1% of volume changes a by 0.36%, b by 0.28% and c by 0.36%.", "The integral of the spin density's size, which is 0.27 μB per atom, changes by −1.33% when squeezed and by +1.41% when stretched, so d ln m/d ln V is 0.69.", "The remaining notes are on the crystal's structure and ground state.", "Another structure of this formula, one from Alexandria in space group P6/mmm, lies 7 meV per atom below the crystal."]}, "run_times": {"this_property": ["r²SCAN relaxation in a fixed cell, 6 runs (12 atoms, 392 k-points, spin-polarised): from 21 s (1 step) to 42 s (3 steps) on 16 vCPUs (Intel Xeon), summing to 3.3 min."]}}